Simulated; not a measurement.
{"material": "Hf0.5Zr0.5O2 with Gd on 12.5% of the cation sites and Ta on 12.5% of the cation sites, stress-free", "series": ["Hf0.5Zr0.5O2 with 4 X on cation sites and 4 Ta on cation sites, in a cell of 32 formula units, stress-free: the element X changes", "Hf0.5Zr0.5O2 with n Gd on cation sites and n Ta on cation sites, in a cell of 32 formula units, stress-free: the number n changes", "Fluorite oxides with 4 Gd on cation sites and 4 Ta on cation sites, in a cell of 32 formula units, stress-free: the host changes"], "method": "Plane-wave PAW DFT in our DFT code, with static nuclei, in a neutral periodic cell of 32 formula units, Hf12Zr12Gd4Ta4O64. Structures were searched with the learned potential PET-MAD, which also proposed the steps, and relaxed on r²SCAN+rVV10's forces at the k-point (¼, ¼, ¼). Values in r²SCAN, PBEsol and LDA are each relaxed again in that functional, on its own lattice, and HSE06's are single points on the r²SCAN+rVV10 structures. Energies, gaps and charges are taken on four k-points that include Γ, after a search for lower electronic states, which also tries spin in the main method, and in the others if the gap is narrow. A gap is between the last filled and the first empty level there, a defect's included. The smooth cutoff is centred at 570 eV, or 510 eV in HSE06. The cell's edges are free and its angles held. The polar phase's long axis is a, its polar and spacer layers alternate along b, and its polar axis is c. Space groups are those of the pure oxides. The starting state was tested for a plateau by relaxing its atoms further, towards 0.001 eV/Å, and then its cell if they moved, and any fall of over 0.5 meV per formula unit was kept. The reversed states and any minimum on a route weren't tested so. The cations are in one fixed quasi-random arrangement. The 4f shell of Gd is held in the core. Coordinations are Hoppe's effective ones, with their weighted bond lengths. The dopants' and vacancies' sites aren't searched again in the reversed state, so it can differ in energy. Uniform reversal is a climbing elastic band on which the rows of anions along c are held in step, as is the ions' net shift along a and b. The atoms are otherwise free. A barrier is its top over the starting state. That top wasn't tested for a second unstable direction, so a lower way may lie beside it. The polarisation is half the charge that a reversal moves along c, by Berry phases. Those phases, and the images' and the reversed state's energies, are at (¼, ¼, ¼). The steepest slope is the field along c at which the band's own path would run downhill throughout. Nothing is relaxed in a field, so it only estimates the intrinsic coercive field. Real films switch by nuclei and moving walls, at lower fields. The free path holds no atoms, and its barrier depends on the cell's size. It was searched with PET-MAD, on which its way between the saddles rests. The other methods have only the saddle that is highest in the main one.", "known_errors": ["The checks against measurements give mean differences, for r²SCAN+rVV10 unless another method is named. Our marks were set beforehand. A value's is in brackets, and changes between compositions or stresses have to be within 50% of their size, with 80% going the right way.", "The polarisation by the tetragonal route, against spontaneous ones inferred from Y-doped HfO2 films: 12% off on 3 values (mark 20%). This met our marks.", "That polarisation, against √3 times the remanent one of (111) HfO2 films with Ce, Y or Zr: 2.1 times as large on 5 values (mark 20%); the changes are 46% off; 2 of 2 go the right way. This missed our marks. A remanent value counts only the part of a film that is polar and switches.", "The steepest slope of a uniform reversal's energy against its polarisation, on the route where it's least, against the coercive fields along c of (111) HfO2 films with Ce, Y or Zr: 7.7 times as large on 5 values (mark 50%). This missed our marks. Films switch by nuclei and moving walls.", "Barriers have no measured values. Other dopants weren't checked, nor the effects of vacancies or strain.", "VASP's r²SCAN+rVV10 differs by 4% on 22 barriers (of 74 meV per formula unit on average).", "In undoped crystals, on 24 barriers (of 106 meV per formula unit on average), the differences from the RPA are 5% for r²SCAN+rVV10, 7% for r²SCAN, 5% for PBEsol, 9% for LDA and 12% for HSE06.", "The free path is searched twice, the second time harder, and the lower sound one is kept. ", "Our DFT code warns that the Berry phases' mesh is coarse, but 2×2×4 k-points changed 15 polarisations by 0.3% at most.", "Another quasi-random arrangement of the dopants changed 48 uniform barriers by 11% on average, and 37 meV per formula unit at most."], "doubts": ["Some of these results are doubtful; see the notes after them."], "starting_state": {"r²SCAN+rVV10": {"a_b_c_A": [5.271, 5.071, 5.094], "volume_per_cation_site_A3": 34.04, "by_element": {"Gd": {"coordination": 6.7, "bond_A": 2.286, "bader_charge_e": 2.2}, "Hf": {"coordination": 6.7, "bond_A": 2.135, "bader_charge_e": 2.73}, "Zr": {"coordination": 6.7, "bond_A": 2.147, "bader_charge_e": 2.69}, "Ta": {"coordination": 6.4, "bond_A": 2.038, "bader_charge_e": 3.03}, "O": {"coordination": 3.3, "bond_A": 2.133, "bader_charge_e": -1.34}}, "mean_anion_shifts_from_fluorite_A": {"tetragonal_along_a": 0.356, "polar_along_c": 0.286, "antipolar_along_c": 0.279}}, "gap_eV": {"r²SCAN+rVV10": 4.07, "HSE06": 5.19}}, "uniform_reversal": {"by the tetragonal structure": {"motion": "The threefold oxygens go back through their fluorite sites, and the same layers end polar.", "barrier_meV_per_formula_unit": {"r²SCAN+rVV10": 36.6, "r²SCAN": 33.2, "PBEsol": 36.5, "LDA": 37.2, "HSE06": 32.9}, "HSE06_along_the_band": {"about": "The r²SCAN+rVV10 top is image 4, where the start is 0. HSE06 was run on each inner image whose r²SCAN+rVV10 energy over the start is positive and exceeds 80% of HSE06's at that top, and its highest counts as its top. Its own path wasn't relaxed.", "energy_by_image_meV_per_formula_unit": {"3": 24.2, "4": 31.4, "5": 30.6, "7": 30.6, "8": 32.9, "9": 24.2}}, "polarisation_uC_per_cm2": {"r²SCAN+rVV10": 52.5, "r²SCAN": 49.7, "PBEsol": 52.9, "LDA": 55.4}, "steepest_slope_as_a_field_there_and_back_MV_per_cm": {"r²SCAN+rVV10": [9.1, 10.4], "r²SCAN": [7.7, 9.7], "PBEsol": [9.4, 10.6], "LDA": [10.1, 10.6]}, "reversed_state's_energy_meV_per_formula_unit": {"r²SCAN+rVV10": -4.6, "r²SCAN": -4.9, "PBEsol": -4.1, "LDA": -4.1}, "r²SCAN+rVV10": {"band": "It began as a straight one by the undistorted tetragonal structure, since a band by way of the relaxed tetragonal minimum was higher.", "anions'_mean_travel_against_the_cations_A": 0.567, "effective_charge_of_an_anion_over_that_travel_e": -1.97, "images": {"charge_switched_uC_per_cm2": [0.0, 6.8, 13.8, 21.7, 31.2, 41.6, 54.3, 65.1, 75.3, 83.9, 91.3, 98.1, 105.0], "energy_meV_per_formula_unit": [0.0, 5.7, 18.7, 31.4, 36.7, 31.7, 24.5, 30.9, 35.7, 29.9, 15.6, 1.4, -4.6], "largest_force_left_eV_per_A": 0.07}}, "top": {"r²SCAN+rVV10": {"a_b_c_A": [5.278, 5.107, 5.093], "volume_per_cation_site_A3": 34.32, "by_element": {"Gd": {"coordination": 7.2, "bond_A": 2.317, "bader_charge_e": 2.22}, "Hf": {"coordination": 6.2, "bond_A": 2.121, "bader_charge_e": 2.73}, "Zr": {"coordination": 6.4, "bond_A": 2.142, "bader_charge_e": 2.7}, "Ta": {"coordination": 5.1, "bond_A": 1.973, "bader_charge_e": 3.01}, "O": {"coordination": 3.0, "bond_A": 2.119, "bader_charge_e": -1.34}}, "mean_anion_shifts_from_fluorite_A": {"tetragonal_along_a": 0.308, "polar_along_c": 0.109, "antipolar_along_c": 0.086}}, "gap_eV": {"r²SCAN+rVV10": 4.3, "HSE06": 5.44}}}, "with the layers changing roles": {"motion": "The spacer layers turn polar as the polar ones turn into spacers. Halfway is the Pbcn structure, or the tetragonal one where the antipolar shift vanishes.", "barrier_meV_per_formula_unit": {"r²SCAN+rVV10": 69.0, "r²SCAN": 40.8, "PBEsol": 70.4, "HSE06": 29.0}, "HSE06_along_the_band": {"about": "The r²SCAN+rVV10 top is image 4, where the start is 0. HSE06 was run on each inner image whose r²SCAN+rVV10 energy over the start is positive and exceeds 80% of HSE06's at that top, and its highest counts as its top. Its own path wasn't relaxed.", "energy_by_image_meV_per_formula_unit": {"2": 17.6, "3": 29.0, "4": 22.9, "5": 10.2, "6": -0.2, "7": 8.0, "8": 14.5, "9": 17.9, "10": 9.6}}, "another_way": "In r²SCAN+rVV10 this band keeps an antipolar shift halfway, as the Pbcn structure does. A second band to the same state, begun by the tetragonal structure, has a barrier of 36.2 meV per formula unit. So this route's other values aren't for the lowest way to that state.", "polarisation_uC_per_cm2": {"r²SCAN+rVV10": 52.4, "r²SCAN": 49.6, "PBEsol": 52.9, "LDA": 55.4}, "steepest_slope_as_a_field_there_and_back_MV_per_cm": {"r²SCAN+rVV10": [10.7, 12.6], "r²SCAN": [7.4, 10.7], "PBEsol": [10.7, 12.6]}, "reversed_state's_energy_meV_per_formula_unit": {"r²SCAN+rVV10": -10.8, "r²SCAN": -11.1, "PBEsol": -9.8, "LDA": -9.3}, "no_field": "In LDA the band takes another way, or is too irregular for one.", "antipolar_shift_near_halfway_A": {"r²SCAN+rVV10": 0.36, "r²SCAN": 0.38, "PBEsol": 0.37, "LDA": 0.02}, "r²SCAN+rVV10": {"anions'_mean_travel_against_the_cations_A": 0.569, "effective_charge_of_an_anion_over_that_travel_e": -1.96, "images": {"charge_switched_uC_per_cm2": [0.0, 10.0, 22.0, 34.4, 45.8, 49.8, 53.5, 59.2, 64.9, 73.0, 83.5, 94.8, 104.9], "energy_meV_per_formula_unit": [0.0, 10.5, 35.0, 60.1, 69.1, 66.8, 63.9, 64.4, 62.2, 53.0, 30.7, 1.6, -10.8], "largest_force_left_eV_per_A": 0.08}}, "top": {"r²SCAN+rVV10": {"a_b_c_A": [5.561, 5.051, 5.162], "volume_per_cation_site_A3": 36.25, "by_element": {"Gd": {"coordination": 6.0, "bond_A": 2.269, "bader_charge_e": 2.22}, "Hf": {"coordination": 5.7, "bond_A": 2.082, "bader_charge_e": 2.73}, "Zr": {"coordination": 5.7, "bond_A": 2.099, "bader_charge_e": 2.7}, "Ta": {"coordination": 5.5, "bond_A": 1.977, "bader_charge_e": 3.04}, "O": {"coordination": 2.7, "bond_A": 2.083, "bader_charge_e": -1.35}}, "mean_anion_shifts_from_fluorite_A": {"tetragonal_along_a": 0.481, "polar_along_c": 0.041, "antipolar_along_c": 0.3}}, "gap_eV": {"r²SCAN+rVV10": 4.58, "HSE06": 5.71}}}, "across the cation planes": {"motion": "The threefold oxygens go on through a plane of cations, by the Pbcm structure. That moves charge the opposite way to the other two routes.", "barrier_meV_per_formula_unit": {"r²SCAN+rVV10": 127.5, "r²SCAN": 138.6, "PBEsol": 130.1, "LDA": 128.5, "HSE06": 156.2}, "polarisation_uC_per_cm2": {"r²SCAN+rVV10": 66.9, "r²SCAN": 68.9, "PBEsol": 66.9, "LDA": 66.5}, "steepest_slope_as_a_field_there_and_back_MV_per_cm": {"r²SCAN+rVV10": [14.7, 15.4], "r²SCAN": [15.7, 16.1], "PBEsol": [15.7, 16.5], "LDA": [16.2, 17.3]}, "reversed_state's_energy_meV_per_formula_unit": {"r²SCAN+rVV10": 0.4, "r²SCAN": 0.4, "PBEsol": 0.3, "LDA": 0.3}, "r²SCAN+rVV10": {"anions'_mean_travel_against_the_cations_A": 0.702, "effective_charge_of_an_anion_over_that_travel_e": -2.03, "images": {"charge_switched_uC_per_cm2": [0.0, 7.8, 17.7, 30.6, 46.7, 64.9, 84.2, 100.8, 114.8, 125.7, 133.8], "energy_meV_per_formula_unit": [0.0, 7.8, 33.0, 73.3, 112.9, 127.3, 115.7, 81.5, 37.4, 8.5, 0.4], "largest_force_left_eV_per_A": 0.03}}, "top": {"r²SCAN+rVV10": {"a_b_c_A": [5.287, 5.004, 5.047], "volume_per_cation_site_A3": 33.38, "by_element": {"Gd": {"coordination": 7.0, "bond_A": 2.316, "bader_charge_e": 2.2}, "Hf": {"coordination": 6.3, "bond_A": 2.124, "bader_charge_e": 2.72}, "Zr": {"coordination": 6.1, "bond_A": 2.129, "bader_charge_e": 2.67}, "Ta": {"coordination": 5.9, "bond_A": 2.012, "bader_charge_e": 3.0}, "O": {"coordination": 3.0, "bond_A": 2.11, "bader_charge_e": -1.34}}, "mean_anion_shifts_from_fluorite_A": {"tetragonal_along_a": 0.368, "polar_along_c": 0.619, "antipolar_along_c": 0.62}}, "gap_eV": {"r²SCAN+rVV10": 3.95, "HSE06": 5.03}}}}, "easiest_uniform_route": {"r²SCAN+rVV10": "with the layers changing roles or by the tetragonal structure (within 2 meV)", "note": "r²SCAN+rVV10 counts the second band with the layers changing roles. The other methods have only the first bands."}, "lowest_free_path_found": {"search": "PET-MAD relaxed 14 paths, towards 3 reversed states. The one that was kept, by its r²SCAN+rVV10 top, began as the route with the layers changing roles, taken as a moving front. It has 2 high summits in PET-MAD, of which r²SCAN+rVV10 refined 2. No path began from the second, lower band with the layers changing roles, which might have led to a lower one.", "barrier_meV_per_formula_unit": {"r²SCAN+rVV10": 21.6, "HSE06": 12.7}, "r²SCAN+rVV10": {"barrier_eV_per_cell": 0.69, "barrier_over_the_lowest_uniform_one": 0.6, "rows_of_oxygen_at_the_top": {"under a fifth of the way": 7, "on their way": 8, "over four fifths of the way": 1}}, "top": {"r²SCAN+rVV10": {"a_b_c_A": [5.3, 5.089, 5.113], "volume_per_cation_site_A3": 34.47, "by_element": {"Gd": {"coordination": 7.2, "bond_A": 2.325, "bader_charge_e": 2.22}, "Hf": {"coordination": 6.3, "bond_A": 2.121, "bader_charge_e": 2.73}, "Zr": {"coordination": 6.3, "bond_A": 2.136, "bader_charge_e": 2.69}, "Ta": {"coordination": 5.5, "bond_A": 1.985, "bader_charge_e": 3.02}, "O": {"coordination": 3.0, "bond_A": 2.118, "bader_charge_e": -1.34}}, "mean_anion_shifts_from_fluorite_A": {"tetragonal_along_a": 0.33, "polar_along_c": 0.123, "antipolar_along_c": 0.138}}, "gap_eV": {"r²SCAN+rVV10": 4.34, "HSE06": 5.48}}}, "changes": {"from": "Hf0.5Zr0.5O2, stress-free", "the barrier to uniform reversal by the tetragonal structure, in meV per formula unit": {"r²SCAN+rVV10": -25.6, "r²SCAN": -27.9, "PBEsol": -22.7, "LDA": -19.7, "HSE06": -26.5, "methods_agree_on_the_sign": "yes"}, "the barrier to uniform reversal with the layers changing roles, in meV per formula unit": {"r²SCAN+rVV10": -29.3, "r²SCAN": -29.3, "PBEsol": -26.9, "HSE06": -25.3, "methods_agree_on_the_sign": "yes among these, but there is no value in LDA"}, "the barrier to uniform reversal across the cation planes, in meV per formula unit": {"r²SCAN+rVV10": -20.7, "r²SCAN": -23.2, "PBEsol": -22.3, "LDA": -19.8, "HSE06": -25.3, "methods_agree_on_the_sign": "yes"}, "the barrier on the lowest free path found, in meV per formula unit": {"r²SCAN+rVV10": -35.2, "methods_agree_on_the_sign": "yes among these, but there is no value in r²SCAN, PBEsol and LDA", "note": "The two paths lead to different reversed states, by different routes, which the methods can rank differently."}, "the polarisation that reverses by the tetragonal structure, in μC/cm²": {"r²SCAN+rVV10": -1.3, "r²SCAN": -2.3, "PBEsol": -1.6, "LDA": -1.3, "methods_agree_on_the_sign": "yes"}, "the polarisation that reverses across the cation planes, in μC/cm²": {"r²SCAN+rVV10": -0.4, "r²SCAN": 0.4, "PBEsol": -0.1, "LDA": -0.2, "methods_agree_on_the_sign": "no"}}, "r²SCAN+rVV10_structure_at_the_top_by_the_tetragonal_structure": {"cell_A": [[10.556, 0.0, 0.0], [0.0, 10.213, 0.0], [0.0, 0.0, 10.186]], "fractional_positions": {"Gd": "0.0015 0.0066 0.0196; 0.4967 0.2481 0.2625; 0.5063 0.4930 0.5193; 0.7540 0.7614 0.0122", "Hf": "0.0125 0.9982 0.5093; 0.9988 0.2443 0.7600; 0.0075 0.4956 0.5085; 0.0009 0.7504 0.2623; 0.2630 0.2402 0.5097; 0.2583 0.7451 0.5084; 0.4865 0.2490 0.7625; 0.5074 0.5129 0.0070; 0.4998 0.7481 0.2571; 0.7619 0.9969 0.7644; 0.7546 0.2574 0.0097; 0.7587 0.2307 0.5135", "Zr": "0.0004 0.2486 0.2684; 0.0003 0.5052 0.0127; 0.9907 0.7456 0.7588; 0.2486 0.0041 0.2568; 0.2414 0.0027 0.7639; 0.2550 0.2460 0.0076; 0.2406 0.5051 0.7645; 0.2536 0.7540 0.0204; 0.5117 0.0170 0.0079; 0.5110 0.9952 0.5124; 0.7424 0.0084 0.2602; 0.7574 0.7379 0.5070", "Ta": "0.2388 0.4978 0.2641; 0.4770 0.7552 0.7668; 0.7330 0.5034 0.2592; 0.7587 0.4929 0.7550", "O": "0.1460 0.1383 0.1447; 0.1108 0.1304 0.3902; 0.1485 0.1286 0.6368; 0.1146 0.1451 0.8849; 0.0819 0.3942 0.1614; 0.1575 0.3839 0.3961; 0.0916 0.3840 0.6521; 0.1610 0.3959 0.9101; 0.1577 0.6219 0.1442; 0.1002 0.6247 0.3860; 0.1495 0.6314 0.6357; 0.0952 0.6381 0.8938; 0.1123 0.8720 0.1600; 0.1656 0.8870 0.4108; 0.0843 0.8899 0.6616; 0.1638 0.8885 0.9070; 0.3847 0.1172 0.1316; 0.3575 0.0980 0.3976; 0.4017 0.1200 0.6368; 0.3583 0.1215 0.8854; 0.3254 0.3765 0.1563; 0.3911 0.3536 0.4103; 0.3399 0.3648 0.6608; 0.4131 0.3692 0.9090; 0.4024 0.6210 0.1386; 0.3402 0.6080 0.3824; 0.3970 0.6308 0.6496; 0.3447 0.6254 0.8914; 0.3532 0.8658 0.1540; 0.4187 0.8446 0.4107; 0.3345 0.8660 0.6521; 0.4061 0.8711 0.8957; 0.6472 0.1274 0.1287; 0.6158 0.1255 0.3953; 0.6547 0.1021 0.6354; 0.6027 0.1667 0.8963; 0.5946 0.3948 0.1433; 0.6704 0.3789 0.3913; 0.6095 0.3598 0.6622; 0.6723 0.4199 0.9066; 0.6464 0.6254 0.1438; 0.6086 0.6326 0.3826; 0.6664 0.6062 0.6429; 0.5839 0.6574 0.8845; 0.5973 0.8856 0.1533; 0.6676 0.8842 0.4069; 0.5805 0.8530 0.6525; 0.6495 0.9179 0.8991; 0.8836 0.1510 0.1435; 0.8619 0.0989 0.3952; 0.9032 0.1167 0.6374; 0.8506 0.1301 0.8836; 0.8347 0.3932 0.1513; 0.9150 0.3425 0.4199; 0.8438 0.3592 0.6577; 0.9130 0.3624 0.9031; 0.9044 0.6325 0.1399; 0.8473 0.5913 0.3873; 0.9037 0.6065 0.6380; 0.8488 0.6079 0.8780; 0.8616 0.8844 0.1684; 0.9225 0.8373 0.4221; 0.8323 0.8524 0.6523; 0.9007 0.8703 0.8852"}}, "notes_on_the_results": {"doubts": ["In LDA the band with the layers changing roles settled on another way than in r²SCAN+rVV10, so its top (36.8 meV per formula unit) isn't counted as this route's barrier.", "On the free path HSE06 has only a point at the r²SCAN+rVV10 top, and is much lower there. Its own top may lie elsewhere on that path and be higher.", "r²SCAN+rVV10 found no saddle near the free path's top, which was only relaxed across PET-MAD's path, and wasn't relaxed in other functionals.", "The free path's top lies at 1.25 eV a cell in PET-MAD and 0.69 in r²SCAN+rVV10, where an atom has moved 0.77 Å from the path. So the search is a poor guide here, and it wasn't tested that this saddle still joins the two states."]}, "run_times": ["tighter r²SCAN+rVV10 relaxations of the phases in our DFT code, 13 runs (96 atoms): 58 to 1,099 s each on 8 vCPUs (AMD EPYC, Intel Xeon).", "one route's r²SCAN+rVV10 relaxations and elastic bands in our DFT code, with starts and steps from PET-MAD, 5 runs (96 atoms): 925 to 1,815 s each on 8 vCPUs (AMD EPYC, Intel Xeon).", "a search for paths with PET-MAD, and its r²SCAN+rVV10 saddles in our DFT code, 2 runs (96 atoms): 2,062 to 2,209 s each on 16 vCPUs (AMD EPYC).", "r²SCAN+rVV10 single points in our DFT code, with a search for lower electronic states and Bader charges (96 atoms): 1,206 s on 16 vCPUs (AMD EPYC).", "the phases, bands and saddle relaxed again in r²SCAN, in our DFT code, with steps from PET-MAD (96 atoms): 1,991 s on 8 vCPUs (Intel Xeon).", "tighter r²SCAN relaxations of the phases in our DFT code (96 atoms): 320 s on 8 vCPUs (Intel Xeon).", "r²SCAN single points in our DFT code, with a search for lower electronic states (96 atoms): 428 s on 16 vCPUs (AMD EPYC).", "the phases, bands and saddle relaxed again in PBEsol, in our DFT code, with steps from PET-MAD (96 atoms): 1,971 s on 8 vCPUs (AMD EPYC).", "tighter PBEsol relaxations of the phases in our DFT code (96 atoms): 254 s on 8 vCPUs (Intel Xeon).", "PBEsol single points in our DFT code, with a search for lower electronic states (96 atoms): 224 s on 16 vCPUs (AMD EPYC).", "the phases, bands and saddle relaxed again in LDA, in our DFT code, with steps from PET-MAD (96 atoms): 3,138 s on 8 vCPUs (AMD EPYC).", "tighter LDA relaxations of the phases in our DFT code (96 atoms): 174 s on 8 vCPUs (AMD EPYC).", "LDA single points in our DFT code, with a search for lower electronic states (96 atoms): 266 s on 16 vCPUs (AMD EPYC).", "HSE06 single points in our DFT code, with a search for lower electronic states (96 atoms): 69 s on one H200.", "r²SCAN+rVV10 single points in our DFT code, with a search for lower electronic states and Berry phases (96 atoms): 1,454 s on 16 vCPUs (AMD EPYC).", "r²SCAN single points in our DFT code, with a search for lower electronic states and Berry phases (96 atoms): 1,386 s on 16 vCPUs (AMD EPYC).", "PBEsol single points in our DFT code, with a search for lower electronic states and Berry phases (96 atoms): 1,107 s on 16 vCPUs (AMD EPYC).", "LDA single points in our DFT code, with a search for lower electronic states and Berry phases (96 atoms): 778 s on 16 vCPUs (AMD EPYC).", "r²SCAN+rVV10 single points in our DFT code, with a search for lower electronic states, 3 runs (96 atoms): 90 to 153 s each on 16 vCPUs (AMD EPYC).", "HSE06 single points in our DFT code, with a search for lower electronic states, 2 runs (96 atoms): 62 to 85 s each on one H100."]}